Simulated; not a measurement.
{"formula": "Ag4FeF8", "space_group": "C2/m", "property": "magnetocrystalline anisotropy and orbital moments", "method": {"name": "r²SCAN with spin–orbit coupling, by second variation with a local stand-in for r²SCAN's exchange–correlation kernel in the spins' response", "program": "dft", "known_error": "On 20 ferromagnetic metals in our tests, given their measured structures and orders, it had the measured easy direction for 15 and the anisotropy constant within a factor of two for 10, but another order can reverse its sign."}, "notes": ["These values belong to the calculated collinear order, which may well not be the real one, and another order would have others.", "The finest k-mesh has 1,536 points, with 123 empty bands and a smearing of 0.1 eV.", "An element's sites are numbered as they come in the structure.", "The remaining notes are on the crystal's structure and ground state.", "r²SCAN+U can choose the wrong magnetic order, or give one to a crystal that really has none."], "caution": "The crystal's structure or ground state is in some doubt; see the notes after the results.", "structure": {"cell": {"a": 11.165, "b": 7.094, "c": 6.591, "beta": 124.68}, "sites": [["Ag", "4e", 0.25, 0.25, 0], ["Ag", "4f", 0.25, 0.25, 0.5], ["Fe", "2a", 0, 0, 0], ["F", "4i", 0.2145, 0, 0.2093], ["F", "4i", 0.2551, 0, 0.709], ["F", "8j", 0.0032, 0.1937, 0.7973]], "relaxed_in": "r²SCAN+U (U = 2.5 eV on Fe)", "starting_structure": "a calculated one from the Alexandria database"}, "values": {"anisotropy_constant_MJ_per_m3": null}, "ground_state": {"method": "r²SCAN+U", "program": "dft", "energy_above_hull_meV_per_atom": 81, "magnetic_order": "ferromagnetic", "kind_of_order_is_decided_in_this_method": false}, "notes_on_the_results": {"notes": ["None of the figures below is given as a value, since it is an oxide or a halide that comes out as a metal, which is often false and then spoils the anisotropy.", "Spin–orbit coupling is added to the collinear state by second variation. In r²SCAN the spin moments within atomic spheres are Ag1 −0.07, Ag2 −0.24, Fe 3.99, F1 0.07, F2 −0.11, F3 0.08 μB. This calculation leaves out the U, so its moments and gap differ from the ground state's. The net spin moment gives μ₀M = 0.22 T.", "The easiest direction comes out as [0.90 0 1]. Spins along b cost 0.64 meV per magnetic atom more, and along [−0.08 0 1], the hardest, 0.82. The barrier between the first two is K = 0.48 MJ/m³, to within about 0.06 from the k-points and their smearing.", "Orbital moments within atomic spheres, in second variation, with the spins along [0.90 0 1] and then along b, and positive where parallel to the atom's spin: Ag1 0.016 and 0.027; Ag2 0.071 and 0.044; Fe 0.012 and 0.011; F2 −0.013 and −0.002 μB.", "The remaining notes are on the crystal's structure and ground state.", "The magnetic order is undecided, since the lowest states are too close to rank with confidence.", "The ground state's Fermi level lies about 0.5 eV below a gap of about 1.3 eV, with 1 hole between them for every 13 atoms.", "The crystal comes out as a metal with its U, which suits insulators: a U favours moments, and an order of charges or orbitals that would open a gap can be missed."]}, "run_times": {"this_property": ["r²SCAN single point with force-theorem magnetic anisotropy, 2 runs (13 atoms, 192 k-points, spin-polarised): 69 s and 7.5 min (1,536-point k-mesh for the non-self-consistent bands) on 16 vCPUs (AMD EPYC).", "pymatgen, Ewald sums of magnetic dipoles: 1 s on 4 vCPUs (AMD EPYC).", "Together these used 2.3 vCPU-hours."]}}